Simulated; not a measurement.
{"formula": "ErAl3C3", "space_group": "P6_3/mmc", "property": "phonon spectrum", "method": {"name": "harmonic phonons by finite displacements in r²SCAN", "program": "Our DFT code for the forces and phonopy 4.13 for the interpolation, with our own scripts for the force constants and sums", "known_error": "In our tests of r²SCAN, 11 of 136 crystals with a measured structure had an imaginary mode, and in 7 crystals whose lowest mode was at 20i to 73i cm⁻¹, VASP's lay within 9 cm⁻¹ of it."}, "notes": ["The force constants are from frozen waves at 4 distinct wavevectors, on a superlattice that is at least 6 Å across.", "The zone's boundary is listed only where a wave doubles the cell.", "A negative frequency is an imaginary one.", "Our tests of these vibrations against measurement had no crystal with a partly filled 4f shell in the core.", "The remaining notes are on the crystal's structure and ground state.", "Er is calculated as trivalent, with its 4f electrons held in the core, so their moment and levels are left out. Its PAW file is pslibrary's, regenerated with an added f projector that was set by agreement with VASP."], "caution": "Some of these results are doubtful; see the notes after them.", "values": {"has_imaginary_modes": true, "most_imaginary_frequency_cm-1": -95, "most_imaginary_at": "M", "highest_frequency_cm-1": 859, "optical_frequencies_at_gamma_cm-1": [38, 71, 71, 119, 136, 136, 137, 137, 185, 214, 214, 233, 233, 260, 263, 263, 272, 272, 329, 386, 404, 506, 532, 532, 532, 532, 563, 563, 564, 564, 609, 632, 632, 734, 734, 734, 734, 786, 849], "frequencies_at_zone_boundary_cm-1": {"M": [-95, -31, 103, 110, 113, 114, 175, 176, 226, 228, 305, 308, 331, 349, 350, 352, 363, 374, 394, 395, 422, 423, 434, 437, 475, 486, 526, 527, 545, 546, 549, 551, 624, 646, 660, 672, 727, 727, 741, 741, 745, 745], "L": [-71, -71, 108, 108, 113, 113, 176, 176, 227, 227, 306, 306, 338, 338, 349, 349, 372, 372, 394, 394, 426, 426, 431, 431, 481, 481, 526, 526, 546, 546, 550, 550, 634, 634, 668, 668, 727, 727, 741, 741, 745, 745], "A": [48, 48, 48, 48, 74, 74, 137, 137, 137, 137, 209, 209, 223, 223, 223, 223, 268, 268, 268, 268, 334, 334, 396, 396, 532, 532, 532, 532, 564, 564, 564, 564, 603, 603, 632, 632, 734, 734, 734, 734, 844, 844]}, "dispersion_cm-1": {"(ζ, 0, 0)": {"ζ = 0": [0, 0, 0, 38, 71, 71, 119, 136, 136, 137, 137, 185, 214, 214, 233, 233, 260, 263, 263, 272, 272, 329, 386, 404, 506, 532, 532, 532, 532, 563, 563, 564, 564, 609, 632, 632, 734, 734, 734, 734, 786, 849], "ζ = 1/4*": [-89, 93, 97, 101, 109, 126, 141, 171, 181, 187, 263, 271, 282, 283, 294, 307, 308, 311, 338, 352, 357, 371, 429, 440, 488, 537, 538, 549, 550, 552, 556, 562, 590, 593, 603, 610, 731, 731, 746, 747, 759, 797], "ζ = 3/8*": [-98, 80, 108, 108, 109, 126, 167, 167, 214, 216, 293, 297, 314, 333, 337, 339, 339, 345, 374, 387, 409, 423, 446, 464, 479, 504, 528, 531, 533, 536, 547, 548, 615, 630, 643, 651, 728, 728, 742, 747, 748, 761], "ζ = 1/2": [-95, -31, 103, 110, 113, 114, 175, 176, 226, 228, 305, 308, 331, 349, 350, 352, 363, 374, 394, 395, 422, 423, 434, 437, 475, 486, 526, 527, 545, 546, 549, 551, 624, 646, 660, 672, 727, 727, 741, 741, 745, 745]}, "(ζ, ζ, 0)": {"ζ = 0": [0, 0, 0, 38, 71, 71, 119, 136, 136, 137, 137, 185, 214, 214, 233, 233, 260, 263, 263, 272, 272, 329, 386, 404, 506, 532, 532, 532, 532, 563, 563, 564, 564, 609, 632, 632, 734, 734, 734, 734, 786, 849], "ζ = 7/24*": [-118, -102, 86, 90, 144, 144, 161, 162, 302, 302, 347, 349, 350, 360, 364, 365, 372, 382, 403, 405, 406, 410, 426, 430, 473, 473, 521, 524, 579, 583, 586, 589, 607, 618, 621, 626, 713, 713, 730, 735, 754, 755], "ζ = 1/3*": [-117, -117, 83, 87, 154, 154, 154, 154, 314, 315, 351, 351, 359, 359, 372, 376, 376, 377, 401, 401, 407, 407, 426, 429, 471, 471, 523, 523, 595, 598, 598, 602, 603, 604, 612, 612, 711, 711, 730, 730, 755, 756], "ζ = 1/2": [-95, -31, 103, 110, 113, 114, 175, 176, 226, 228, 305, 308, 331, 349, 350, 352, 363, 374, 394, 395, 422, 423, 434, 437, 475, 486, 526, 527, 545, 546, 549, 551, 624, 646, 660, 672, 727, 727, 741, 741, 745, 745]}, "(0, 0, ζ)": {"ζ = 0": [0, 0, 0, 38, 71, 71, 119, 136, 136, 137, 137, 185, 214, 214, 233, 233, 260, 263, 263, 272, 272, 329, 386, 404, 506, 532, 532, 532, 532, 563, 563, 564, 564, 609, 632, 632, 734, 734, 734, 734, 786, 849], "ζ = 1/4*": [26, 26, 40, 65, 65, 103, 136, 136, 137, 137, 189, 195, 217, 217, 230, 230, 265, 265, 271, 271, 286, 335, 388, 402, 532, 532, 532, 532, 541, 563, 563, 564, 564, 613, 632, 632, 734, 734, 734, 734, 805, 859], "ζ = 1/2": [48, 48, 48, 48, 74, 74, 137, 137, 137, 137, 209, 209, 223, 223, 223, 223, 268, 268, 268, 268, 334, 334, 396, 396, 532, 532, 532, 532, 564, 564, 564, 564, 603, 603, 632, 632, 734, 734, 734, 734, 844, 844]}}, "density_of_states": {"bin_width_cm-1": 50, "percent_of_modes": [0, 4, 8, 6, 3, 5, 12, 9, 7, 4, 9, 9, 7, 1, 11, 3, 1, 0], "percent_imaginary": 2.5}, "mean_frequency_cm-1": null, "zero_point_energy_meV_per_atom": null, "vibrational_entropy_J_per_K_mol_atoms": null, "isochoric_heat_capacity_J_per_K_mol_atoms": null}, "structure": {"cell": {"a": 3.405, "c": 17.172}, "sites": [["Er", "2a", 0, 0, 0], ["Al", "2c", "1/3", "2/3", 0.25], ["Al", "4f", "1/3", "2/3", 0.6333], ["C", "2d", "1/3", "2/3", 0.75], ["C", "4f", "1/3", "2/3", 0.092]], "relaxed_in": "r²SCAN", "starting_structure": "a calculated one from the Materials Project"}, "ground_state": {"method": "r²SCAN", "program": "our DFT code", "energy_above_hull_meV_per_atom": 0, "magnetic_order_without_4f_moments": "none"}, "notes_on_the_results": {"notes": ["With so small a gap the electrons are smeared by 0.15 eV, as a metal's are, which can put some of them across it.", "The band gap in r²SCAN is too small for Born charges, so the LO–TO splitting is left out near Γ, and the top of each band of modes may be too low. So may the highest frequency, and any gap between the bands may be too wide or not be real.", "There are imaginary modes at 2 of the 4 wavevectors that were calculated. The lowest calculated mode is 95i cm⁻¹ at M. It has 83% of its kinetic energy on Al and 12% on C, and moves the atoms mostly along c. Al moves furthest. So the crystal would distort at 0 K, unless zero-point motion prevents it. Heat can make such a structure stable, which harmonic phonons can't show. The interpolation between the waves goes down to 135i cm⁻¹, which may be its own error.", "The sums over the modes don't count as values, since they need every mode to be real. With every imaginary mode, which is 2.5% of all, taken as a real one of the same size, the sums over the zone give a mean frequency of 418 cm⁻¹, a zero-point energy of 77.7 meV per atom, and at 298 K an entropy of 16.4 and a heat capacity of 17.6 J/(K·mol of atoms). The lowest gap in the spectrum runs from 672 to 711 cm⁻¹.", "The dispersion's lines are in the reciprocal axes of the conventional cell, and run from Γ up to the wave that doubles the primitive cell. A point with * is interpolated, which is least sure for the lowest branches, and can make a real mode imaginary. On a superlattice under 10 Å across, a low mode with * can be off by half or more, as one was in our test of HfVGe. A mode with * that lies below the lowest calculated one may be the interpolation's own error. Here the interpolation may well make the lowest modes too soft. Without the LO–TO splitting, its longitudinal modes may be too low at ζ = 0, and any interpolated point is less sure.", "The remaining notes are on the crystal's structure and ground state.", "In r²SCAN, a gap as narrow as this crystal's is often half the real one, or less."]}, "run_times": {"this_property": ["Our DFT code, r²SCAN single point (14 atoms, 576 k-points): 21 s on 4 vCPUs (AMD EPYC).", "Our DFT code, r²SCAN single point, 29 runs: from 26 s (14 atoms, 576 k-points) to 58 s (28 atoms, 288 k-points) on 16 vCPUs (AMD EPYC), summing to 21 min.", "phonopy, phonon spectrum and thermal properties from given force constants (14 atoms): 2 s on 4 vCPUs (AMD EPYC).", "phonopy, phonon density of states from given force constants (14 atoms): 2 s on 4 vCPUs (AMD EPYC).", "phonopy, phonon dispersion from given force constants (14 atoms): 2 s on 4 vCPUs (AMD EPYC).", "Together these used 5.6 vCPU-hours."]}}